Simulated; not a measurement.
{"series": "on amorphous SiO₂ with 4.1 OH per nm²: SiMe(NMe₂)₃ loses one NMe₂ after another, the first as it arrives from the gas", "what_changes": "the number of ligands already lost", "about": "These values are gathered from the members' own records, and the series may have further members that aren't given here. A pair of members is compared in the methods that have both. The methods disagree on it if two put it in opposite orders, each by more than any stated margin, and it's otherwise too close to tell if one is within that margin. Signs are counted likewise. A percentage is null where the mean size is within the margin. Agreement between methods doesn't show that they're right.", "quantities": [{"quantity": "the barrier from the lowest earlier minimum on the surface to the saddle, in eV", "methods_and_checks": ["Plane-wave PAW DFT on slabs in VASP 6.6.1, with no zero-point terms. A learned potential proposed the structures, r²SCAN+rVV10 converged them, and any other method is a single point on those. This sort of step missed our check against measurements. Against 4 measured apparent activation energies, of silanes with silica's OH and of water with Al–CH₃, with zero-point terms added, r²SCAN+rVV10 was off by 0.27 eV on average (31% of their mean size), and too low in 2. On the same structures the error was 0.26 eV (30%) in HSE06-D3(BJ), 0.28 eV (33%) in rev-vdW-DF2, 0.48 eV (56%) in RPBE. Of 5 differences over 0.3 eV between those cases, r²SCAN+rVV10 had the right sign in 3, and was off by 0.45 eV (55%) on average. One reference was measured in supercritical CO₂, and one is our slope through two measured rates. No barrier of a metal precursor, or on a nitride, was checked. As a rough test of energies, one molecule's ligand exchanges in r²SCAN+rVV10 released this share of a whole cycle's measured heat, which includes the film's condensation: 72% for Al₂O₃. These checks, and any counts of repeated searches, are from calculations in our DFT code, another code. On our DFT code's structures for 81 cases, VASP's barriers and energies differed from that code's by a mean 0.016 eV in r²SCAN+rVV10 (1.4% of their mean size), by 0.009 eV or less in HSE06-D3(BJ) and RPBE (under 1%), and by 0.031 eV in rev-vdW-DF2 (3%). In the 38 quickest of 64 cases that were repeated whole, r²SCAN+rVV10's values differed by a median 0.013 eV (1%). But three of those searches ended with another path or site, and had values up to fourfold, or 1.5 eV, apart. RPBE has no dispersion term, so can put a state that dispersion binds, as it does a large adsorbed molecule, far too high. The methods' agreement is therefore also counted without it. A value “on a cluster” is a hybrid's on the slab, corrected to the named method on a cluster that is cut from it, and so isn't independent of that hybrid's."], "members": [{"member": "0", "note": "It lies at whichever site of one amorphous patch its own search chose, so a difference from another member can be that of their sites.", "r²SCAN+rVV10": 0.89, "HSE06-D3(BJ)": 0.99, "rev-vdW-DF2": 0.83, "RPBE": 1.05, "ωB97M-V on a cluster": 0.92}, {"member": "1", "note": "Its own record lists a doubt. Its first exchange was kept to paired silanols, and so may be at another site than that exchange's own record has. It lies at whichever site of one amorphous patch its own search chose, so a difference from another member can be that of their sites.", "r²SCAN+rVV10": 0.93, "CCSD(T) on a cluster": 1.02, "HSE06-D3(BJ)": 1.05, "rev-vdW-DF2": 0.91, "RPBE": 0.93, "ωB97M-V on a cluster": 0.98}], "agreement": {"margin": 0.03, "all methods but RPBE and ωB97M-V on a cluster and CCSD(T) on a cluster": {"on_each_member's_sign": {"agree": 2, "disagree": 0}, "on_each_pair's_order": {"agree": 1, "disagree": 0}}, "all methods": {"on_each_member's_sign": {"agree": 2, "disagree": 0}, "on_each_pair's_order": {"agree": 0, "disagree": 1}}, "HSE06-D3(BJ) against r²SCAN+rVV10": {"on_each_member's_sign": {"agree": 2, "disagree": 0}, "on_each_pair's_order": {"agree": 1, "disagree": 0}, "mean_difference": 0.11, "mean_absolute_difference_as_percent_of_the_mean_size": 12.1, "mean_absolute_difference_in_changes_between_members_as_percent_of_their_mean_size": 50.0}, "rev-vdW-DF2 against r²SCAN+rVV10": {"on_each_member's_sign": {"agree": 2, "disagree": 0}, "on_each_pair's_order": {"agree": 1, "disagree": 0}, "mean_difference": -0.04, "mean_absolute_difference_as_percent_of_the_mean_size": 4.4, "mean_absolute_difference_in_changes_between_members_as_percent_of_their_mean_size": 100.0}, "RPBE against r²SCAN+rVV10": {"on_each_member's_sign": {"agree": 2, "disagree": 0}, "on_each_pair's_order": {"agree": 0, "disagree": 1}, "mean_difference": 0.08, "mean_absolute_difference_as_percent_of_the_mean_size": 8.8, "mean_absolute_difference_in_changes_between_members_as_percent_of_their_mean_size": 400.0}, "ωB97M-V on a cluster against r²SCAN+rVV10": {"on_each_member's_sign": {"agree": 2, "disagree": 0}, "on_each_pair's_order": {"agree": 1, "disagree": 0}, "mean_difference": 0.04, "mean_absolute_difference_as_percent_of_the_mean_size": 4.4, "mean_absolute_difference_in_changes_between_members_as_percent_of_their_mean_size": 50.0}}}, {"quantity": "the largest rise on the whole way from the reactants to the products, any desorption included, in eV", "methods_and_checks": ["Plane-wave PAW DFT on slabs in VASP 6.6.1, with no zero-point terms. A learned potential proposed the structures, r²SCAN+rVV10 converged them, and any other method is a single point on those. This sort of step missed our check against measurements. Against 4 measured apparent activation energies, of silanes with silica's OH and of water with Al–CH₃, with zero-point terms added, r²SCAN+rVV10 was off by 0.27 eV on average (31% of their mean size), and too low in 2. On the same structures the error was 0.26 eV (30%) in HSE06-D3(BJ), 0.28 eV (33%) in rev-vdW-DF2, 0.48 eV (56%) in RPBE. Of 5 differences over 0.3 eV between those cases, r²SCAN+rVV10 had the right sign in 3, and was off by 0.45 eV (55%) on average. One reference was measured in supercritical CO₂, and one is our slope through two measured rates. No barrier of a metal precursor, or on a nitride, was checked. As a rough test of energies, one molecule's ligand exchanges in r²SCAN+rVV10 released this share of a whole cycle's measured heat, which includes the film's condensation: 72% for Al₂O₃. These checks, and any counts of repeated searches, are from calculations in our DFT code, another code. On our DFT code's structures for 81 cases, VASP's barriers and energies differed from that code's by a mean 0.016 eV in r²SCAN+rVV10 (1.4% of their mean size), by 0.009 eV or less in HSE06-D3(BJ) and RPBE (under 1%), and by 0.031 eV in rev-vdW-DF2 (3%). In the 38 quickest of 64 cases that were repeated whole, r²SCAN+rVV10's values differed by a median 0.013 eV (1%). But three of those searches ended with another path or site, and had values up to fourfold, or 1.5 eV, apart. RPBE has no dispersion term, so can put a state that dispersion binds, as it does a large adsorbed molecule, far too high. The methods' agreement is therefore also counted without it. A value “on a cluster” is a hybrid's on the slab, corrected to the named method on a cluster that is cut from it, and so isn't independent of that hybrid's."], "members": [{"member": "0", "note": "It lies at whichever site of one amorphous patch its own search chose, so a difference from another member can be that of their sites.", "r²SCAN+rVV10": 0.89, "HSE06-D3(BJ)": 0.99, "rev-vdW-DF2": 0.83, "RPBE": 1.16, "ωB97M-V on a cluster": 0.92}, {"member": "1", "note": "Its own record lists a doubt. Its first exchange was kept to paired silanols, and so may be at another site than that exchange's own record has. It lies at whichever site of one amorphous patch its own search chose, so a difference from another member can be that of their sites.", "r²SCAN+rVV10": 0.93, "CCSD(T) on a cluster": 1.02, "HSE06-D3(BJ)": 1.05, "rev-vdW-DF2": 0.91, "RPBE": 0.93, "ωB97M-V on a cluster": 0.98}], "agreement": {"margin": 0.03, "all methods but RPBE and ωB97M-V on a cluster and CCSD(T) on a cluster": {"on_each_member's_sign": {"agree": 2, "disagree": 0}, "on_each_pair's_order": {"agree": 1, "disagree": 0}}, "all methods": {"on_each_member's_sign": {"agree": 2, "disagree": 0}, "on_each_pair's_order": {"agree": 0, "disagree": 1}}, "HSE06-D3(BJ) against r²SCAN+rVV10": {"on_each_member's_sign": {"agree": 2, "disagree": 0}, "on_each_pair's_order": {"agree": 1, "disagree": 0}, "mean_difference": 0.11, "mean_absolute_difference_as_percent_of_the_mean_size": 12.1, "mean_absolute_difference_in_changes_between_members_as_percent_of_their_mean_size": 50.0}, "rev-vdW-DF2 against r²SCAN+rVV10": {"on_each_member's_sign": {"agree": 2, "disagree": 0}, "on_each_pair's_order": {"agree": 1, "disagree": 0}, "mean_difference": -0.04, "mean_absolute_difference_as_percent_of_the_mean_size": 4.4, "mean_absolute_difference_in_changes_between_members_as_percent_of_their_mean_size": 100.0}, "RPBE against r²SCAN+rVV10": {"on_each_member's_sign": {"agree": 2, "disagree": 0}, "on_each_pair's_order": {"agree": 0, "disagree": 1}, "mean_difference": 0.135, "mean_absolute_difference_as_percent_of_the_mean_size": 14.8, "mean_absolute_difference_in_changes_between_members_as_percent_of_their_mean_size": 675.0}, "ωB97M-V on a cluster against r²SCAN+rVV10": {"on_each_member's_sign": {"agree": 2, "disagree": 0}, "on_each_pair's_order": {"agree": 1, "disagree": 0}, "mean_difference": 0.04, "mean_absolute_difference_as_percent_of_the_mean_size": 4.4, "mean_absolute_difference_in_changes_between_members_as_percent_of_their_mean_size": 50.0}}}, {"quantity": "the reaction energy, in eV", "methods_and_checks": ["Plane-wave PAW DFT on slabs in VASP 6.6.1, with no zero-point terms. A learned potential proposed the structures, r²SCAN+rVV10 converged them, and any other method is a single point on those. This sort of step missed our check against measurements. Against 4 measured apparent activation energies, of silanes with silica's OH and of water with Al–CH₃, with zero-point terms added, r²SCAN+rVV10 was off by 0.27 eV on average (31% of their mean size), and too low in 2. On the same structures the error was 0.26 eV (30%) in HSE06-D3(BJ), 0.28 eV (33%) in rev-vdW-DF2, 0.48 eV (56%) in RPBE. Of 5 differences over 0.3 eV between those cases, r²SCAN+rVV10 had the right sign in 3, and was off by 0.45 eV (55%) on average. One reference was measured in supercritical CO₂, and one is our slope through two measured rates. No barrier of a metal precursor, or on a nitride, was checked. As a rough test of energies, one molecule's ligand exchanges in r²SCAN+rVV10 released this share of a whole cycle's measured heat, which includes the film's condensation: 72% for Al₂O₃. These checks, and any counts of repeated searches, are from calculations in our DFT code, another code. On our DFT code's structures for 81 cases, VASP's barriers and energies differed from that code's by a mean 0.016 eV in r²SCAN+rVV10 (1.4% of their mean size), by 0.009 eV or less in HSE06-D3(BJ) and RPBE (under 1%), and by 0.031 eV in rev-vdW-DF2 (3%). In the 38 quickest of 64 cases that were repeated whole, r²SCAN+rVV10's values differed by a median 0.013 eV (1%). But three of those searches ended with another path or site, and had values up to fourfold, or 1.5 eV, apart. RPBE has no dispersion term, so can put a state that dispersion binds, as it does a large adsorbed molecule, far too high. The methods' agreement is therefore also counted without it. A value “on a cluster” is a hybrid's on the slab, corrected to the named method on a cluster that is cut from it, and so isn't independent of that hybrid's."], "members": [{"member": "0", "note": "It lies at whichever site of one amorphous patch its own search chose, so a difference from another member can be that of their sites.", "r²SCAN+rVV10": -1.49, "HSE06-D3(BJ)": -1.51, "rev-vdW-DF2": -1.41, "RPBE": -0.82, "ωB97M-V on a cluster": -1.53}, {"member": "1", "note": "Its own record lists a doubt. Its first exchange was kept to paired silanols, and so may be at another site than that exchange's own record has. It lies at whichever site of one amorphous patch its own search chose, so a difference from another member can be that of their sites.", "r²SCAN+rVV10": 0.39, "CCSD(T) on a cluster": 0.37, "HSE06-D3(BJ)": 0.41, "rev-vdW-DF2": 0.42, "RPBE": -0.35, "ωB97M-V on a cluster": 0.38}], "agreement": {"margin": 0.03, "all methods but RPBE and ωB97M-V on a cluster and CCSD(T) on a cluster": {"on_each_member's_sign": {"agree": 2, "disagree": 0}, "on_each_pair's_order": {"agree": 1, "disagree": 0}}, "all methods": {"on_each_member's_sign": {"agree": 1, "disagree": 1}, "on_each_pair's_order": {"agree": 1, "disagree": 0}}, "HSE06-D3(BJ) against r²SCAN+rVV10": {"on_each_member's_sign": {"agree": 2, "disagree": 0}, "on_each_pair's_order": {"agree": 1, "disagree": 0}, "mean_difference": 0.0, "mean_absolute_difference_as_percent_of_the_mean_size": 2.1, "mean_absolute_difference_in_changes_between_members_as_percent_of_their_mean_size": 2.1}, "rev-vdW-DF2 against r²SCAN+rVV10": {"on_each_member's_sign": {"agree": 2, "disagree": 0}, "on_each_pair's_order": {"agree": 1, "disagree": 0}, "mean_difference": 0.055, "mean_absolute_difference_as_percent_of_the_mean_size": 5.9, "mean_absolute_difference_in_changes_between_members_as_percent_of_their_mean_size": 2.7}, "RPBE against r²SCAN+rVV10": {"on_each_member's_sign": {"agree": 1, "disagree": 1}, "on_each_pair's_order": {"agree": 1, "disagree": 0}, "mean_difference": -0.035, "mean_absolute_difference_as_percent_of_the_mean_size": 75.0, "mean_absolute_difference_in_changes_between_members_as_percent_of_their_mean_size": 75.0}, "ωB97M-V on a cluster against r²SCAN+rVV10": {"on_each_member's_sign": {"agree": 2, "disagree": 0}, "on_each_pair's_order": {"agree": 1, "disagree": 0}, "mean_difference": -0.025, "mean_absolute_difference_as_percent_of_the_mean_size": 2.7, "mean_absolute_difference_in_changes_between_members_as_percent_of_their_mean_size": 1.6}}}]}